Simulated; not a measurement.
{"formula": "Hg3Te2S", "space_group": "Cmc2_1", "property": "quasiparticle band gap", "method": {"name": "G₀W₀ from HSE06, without phonons or spin–orbit coupling", "program": "dft"}, "notes": ["Spin–orbit coupling on Hg and Te can narrow the gap by tenths of an eV or more where their p or d states form a band edge, above all a degenerate one.", "The DFT code gives the quasiparticle levels, and our own scripts extrapolate them in plane waves and k-points and interpolate them onto a denser mesh of k-points."], "caution": "Some of these results are doubtful; see the notes after them.", "structure": {"cell": {"a": 13.4, "b": 7.676, "c": 7.326}, "sites": [["Hg", "4a", 0, 0.1489, 0], ["Hg", "8b", 0.1555, 0.3214, 0.455], ["Te", "8b", 0.1626, 0.328, 0.8419], ["S", "4a", 0, 0.1563, 0.3481]], "relaxed_in": "r²SCAN+rVV10", "starting_structure": "a calculated one from the Alexandria database"}, "values": {"band_gap_eV": 0.13, "gap_type": "direct", "valence_top_at": "Γ", "conduction_bottom_at": "Γ", "least_direct_gap_eV": 0.13, "numerical_error_eV": 0.06, "quasiparticle_weight_at_valence_top": 0.74, "quasiparticle_weight_at_conduction_bottom": 0.76, "gap_between_the_same_states_in_HSE06_eV": 0.13, "gap_between_the_same_states_with_bare_exchange_eV": 4.5, "band_gap_with_spin_orbit_eV": null}, "ground_state": {"method": "r²SCAN+rVV10", "program": "dft", "energy_above_hull_meV_per_atom": 28, "band_gap_eV": 0.0, "band_gap_with_spin_orbit_eV": 0.0, "magnetic_order": "none"}, "notes_on_the_results": {"notes": ["On 24 k-points, with the screening and the empty bands cut off at 100 eV, G₀W₀'s gap is an unconverged 0.06 eV. Extrapolating the mesh, from 8 and 24 points, changes that by +0.02 eV. Extrapolating the basis, by runs with harder PAW files and cutoffs of up to 260 eV on a coarser mesh, and by a remainder that is fitted to higher cutoffs in small cells, changes it by +0.05 eV. The numerical error is about ±0.06 eV, mostly from the basis.", "A gap as narrow as HSE06's screens too strongly, and one step of GW from it is unreliable.", "The gap with spin–orbit coupling isn't given. The coupling's effect is taken from r²SCAN's band edges, and without a hybrid the crystal has hardly any gap.", "The remaining notes are on the crystal's structure and ground state.", "The ground state's bands, in r²SCAN+rVV10, touch or overlap only slightly, and that functional can close a real gap."], "on_the_method": {"known_error": "We have no test from so narrow a gap in HSE06, and in our tests on six crystals whose gaps in r²SCAN are too narrow to start from, G₀W₀ from HSE06 without spin–orbit coupling was 0.1 to 0.5 eV wider than the measured gap."}}, "run_times": {"this_property": ["G₀W₀@HSE06 quasiparticle energies with their ground state, 5 runs (12 atoms): from 41 s (2 k-points, 1,911 bands, 165 eV screening cutoff) to 2.3 min (24 k-points, 954 bands, 100 eV screening cutoff) on 16 vCPUs (AMD EPYC), summing to 6.7 min.", "G₀W₀@HSE06 quasiparticle energies with their ground state (12 atoms, 2 k-points, 954 bands, 100 eV screening cutoff): 55 s on 4 vCPUs (Intel Xeon).", "r²SCAN+rVV10 single point with band energies (12 atoms, 120 k-points, bands at 7 k-points): 13 s on 16 vCPUs (AMD EPYC).", "r²SCAN single point (12 atoms, 36 k-points): 16 s on 4 vCPUs (AMD EPYC).", "r²SCAN single point (12 atoms, 240 k-points): 17 s on 16 vCPUs (AMD EPYC).", "r²SCAN single point with band energies, 2 runs (12 atoms, 120 k-points): 30 s (bands at 122 k-points) and 47 s (bands at 357 k-points) on 16 vCPUs (AMD EPYC).", "r²SCAN single point with band energies, 2 runs (12 atoms, 120 k-points): 30 s (bands at 7 k-points) and 36 s (bands at 11 k-points) on 4 vCPUs (AMD EPYC).", "Together these used 2.4 vCPU-hours."]}}